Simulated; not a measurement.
{"formula": "La2CuGaSe5", "space_group": "Cmc2_1", "property": "point defect", "of": {"defect": "Mg on Ga's site"}, "method": {"name": "HSE06 supercell at one k-point, with the atoms held where r²SCAN+rVV10 left them after a search in PBEsol, and corrected for its size", "program": "VASP 6.6.1, with our DFT code for the band gap and the permittivities, and pydefect 0.10.1 for the correction"}, "notes": ["Charges from +1 to −1 were calculated, in a supercell of 54 atoms whose images lie 10.9 Å apart. There, at one mean-value k-point, away from Γ, VASP relaxed eight defect structures with PBEsol, and then, with r²SCAN+rVV10, the best at each charge that the defect held. A relaxation stops, often at its first step in the second functional, once it is predicted to gain under 4 meV more in the first or 8 meV in the second, and that gain is counted. One that runs out of steps may have up to 50 meV left. The size correction (after Kumagai and Oba) uses a static permittivity of 16.7 to 18.6 by axis.", "Only the nearest neighbours are listed, so longer bonds may be left out.", "The remaining notes are on the crystal's structure and ground state.", "r²SCAN+rVV10 puts Cu's and Ag's filled d levels too high, so such a compound's gap is typically 0.6 to 1.1 eV too narrow, and can close."], "caution": "Some of these results are doubtful; see the notes after them.", "values": {"host_band_gap_eV": 1.4, "stable_charges": [0, -1], "further_charges_may_be_stable": true, "transition_levels": [{"charges": "0/-1", "above_valence_band_eV": null, "below_conduction_band_eV": null}]}, "structure": {"cell": {"a": 4.085, "b": 17.989, "c": 11.919}, "sites": [["La", "4a", 0, 0.1174, 0], ["La", "4a", 0, 0.1323, 0.3838], ["Cu", "4a", 0, 0.2457, 0.6018], ["Ga", "4a", 0, 0.4259, 0.2312], ["Se", "4a", 0, 0.0434, 0.6251], ["Se", "4a", 0, 0.2933, 0.0264], ["Se", "4a", 0, 0.3136, 0.3373], ["Se", "4a", 0, 0.3614, 0.6894], ["Se", "4a", 0, 0.4992, 0.903]], "relaxed_in": "r²SCAN+rVV10", "starting_structure": "a calculated one from the Alexandria database"}, "ground_state": {"method": "r²SCAN+rVV10", "program": "our DFT code", "energy_above_hull_meV_per_atom": 43, "magnetic_order": "none"}, "notes_on_the_results": {"notes": ["VASP then ran HSE06 on two of the defect's structures and on the perfect cell, with the atoms held. Those are the states that were stable in r²SCAN or might become so, and the hybrid hasn't tested any other charge. The valence-band top is the perfect cell's highest level, moved by r²SCAN's step from its k-point to the true top, and the gap of 1.4 eV is HSE06's by our DFT code.", "As the Fermi level rises through the gap, the defect's charge goes from 0 to −1. (0/−1) isn't settled: at a charge of 0, the search for a trapped hole found only one that has at most a quarter of its orbital on any one atom, and whose depth this method can't give. It isn't known whether the defect can turn positive.", "Counting from the valence-band top, the study from r²SCAN+rVV10's energies, in the same gap, has (0/−1) not settled.", "At a charge of −1, it has 5 Se at 2.55 to 2.90 Å, where Ga had 4 Se at 2.38 to 2.46 Å, and lies 0.3 Å off the site.", "In HSE06 some of the charge is in a band at a charge of 0, so that state is left out.", "Much of the conduction-band bottom lies on La, whose 4f levels r²SCAN+rVV10 misplaces, so the defect's levels are less sure than usual.", "These further numbers aren't settled. A state at a charge of 0 isn't counted, since some of the charge is in a band. If it is counted, then by HSE06's own states, at 0 and −1, (0/−1) lies 0.07 eV above the valence-band top. The energy of a hole in a wide orbital depends on the cell. At its one k-point, the perfect crystal's highest filled level lies 0.12 eV below the valence-band top, and the hole gains up to 0.10 eV by exchange with itself."], "on_the_method": {"known_error": "Only two deep acceptors' levels were checked, which were 0.06 and 0.13 eV deeper than measured."}}, "run_times": {"this_property": ["Our DFT code, r²SCAN single point, 2 runs (18 atoms): 20 s (24 k-points) and 55 s (120 k-points) on 4 vCPUs (AMD EPYC).", "Our DFT code, r²SCAN single point with band energies (18 atoms, 81 k-points, bands at 86 k-points): 35 s on 16 vCPUs (AMD EPYC).", "Our DFT code, r²SCAN single point with band energies, 2 runs (18 atoms, 81 k-points, bands at 4 k-points): 42 to 49 s each on 4 vCPUs (AMD EPYC).", "Our DFT code, HSE06 single point (18 atoms, 60 k-points): 5.3 min on 32 vCPUs (AMD EPYC).", "Our DFT code, r²SCAN DFPT Γ-point phonons, permittivity and Born charges with their ground state (18 atoms, 81 k-points, 192-point k-mesh for the density and further k-points of its own for the field's response): 5.6 min on 16 vCPUs (AMD EPYC).", "pydefect, finite-size charge corrections, 13 runs: 2 to 3 s each on 4 vCPUs (AMD EPYC), summing to 27 s.", "Its runs, timed or not, include those on the perfect crystal, and the semilocal search for the defect's structures."]}}